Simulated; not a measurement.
{"formula": "U3Pt4Ga2", "space_group": "C2/m", "property": "magnetic ground state among collinear orders", "method": {"name": "r²SCAN", "program": "dft", "known_error": "On compounds of Ce, Yb and the actinides in our tests, it told rightly whether a magnet has a net moment or is an antiferromagnet in 29 of 41, and gave moments to 30 of 43 that have no magnetic order. Its competing phases and elements may have used any of our builds. Put on one zero, their energies agreed within 0.13 meV per atom in nine of ten, but about one magnetic run in fifty ended in another state."}, "notes": ["The moments are spins alone, and a site's is that within a sphere whose radius is about 0.4 of its atom's shortest bond.", "A label such as U1 counts that element's sites, in the structure's order.", "The values with spin–orbit coupling rest on a further run, with no atom moved and the spins started along c. All the others leave it out. A small change in an actinide's spin doesn't show that the coupling matters little.", "A partly filled 5f shell has several states in r²SCAN, and a calculation can end in one that is up to 0.1 eV per atom above the lowest, with another gap and another ranking of the magnetic orders. In our tests, r²SCAN's volumes for metals with moments on uranium ran from 4% too small to 7% too large.", "The moments on uranium are the spins alone, without the orbital moment, which opposes the spin and is usually as large or larger. The real moments on uranium, and their order, may be quite different, and in many such metals they vanish.", "DFT can miss strong correlation in the 5f bands of uranium, so the real states at the Fermi level may be quite different.", "r²SCAN can give a metal moments that are too large, or that the real one lacks, and can choose the wrong order."], "caution": "Some of these results are doubtful; see the notes after them.", "values": {"magnetic_order": "antiferromagnetic", "kind_of_order_is_decided_in_this_method": true, "net_moment_μB_per_formula_unit": 0.0, "site_moments_μB": {"U1": [2.09, -2.09], "U2": [2.0, -2.0], "Pt2": [0.04, -0.04]}, "with_spin_orbit": {"sizes_of_spin_moments_μB": {"U": 1.84}}, "without_it_on_the_same_k_points": {"sizes_of_spin_moments_μB": {"U": 2.03}}, "list_of_orders": [{"order": "spins opposed in none of the U2–U2 pairs at 2.92 Å, all of the U1–U2 pairs at 3.44 Å and half at 4.32 Å", "energy_meV_per_magnetic_atom": -5.9}, {"order": "spins opposed in none of the U2–U2 pairs at 2.92 Å, none of the U1–U2 pairs at 3.44 Å and half at 4.32 Å", "energy_meV_per_magnetic_atom": -3.5}, {"order": "the ground state's order (spins opposed in none of the U2–U2 pairs at 2.92 Å, none of the U1–U2 pairs at 3.44 Å and all at 4.32 Å)", "energy_meV_per_magnetic_atom": -1.7}, {"order": "parallel spins", "energy_meV_per_magnetic_atom": 0}, {"order": "spins opposed in all of the U2–U2 pairs at 2.92 Å, none of the U1–U2 pairs at 3.44 Å and half at 4.32 Å", "energy_meV_per_magnetic_atom": 22}]}, "structure": {"cell": {"a": 10.459, "b": 4.479, "c": 8.562, "beta": 119.26}, "sites": [["U", "2a", 0, 0, 0], ["U", "4i", 0.353, 0, 0.3201], ["Pt", "4i", 0.0718, 0, 0.3936], ["Pt", "4i", 0.2848, 0, 0.9289], ["Ga", "4i", 0.3516, 0, 0.6821]], "relaxed_in": "r²SCAN", "starting_structure": "a calculated one from the Alexandria database"}, "ground_state": {"method": "r²SCAN", "program": "dft", "energy_above_hull_meV_per_atom": 0}, "notes_on_the_results": {"notes": ["By their coarse meshes of k-points, the list's energies can be several meV off.", "Spins are parallel out to 3.35 Å, and opposed in all of the U1–U2 pairs at 4.36 Å and in none of the U1–U1 pairs at 4.48 Å. The spins form alternating (1 0 −1) layers, 4.0 Å apart.", "This is the lowest state found from 15 collinear starts. The list's distances and energies, per U, are from rougher runs with fewer k-points, on the structure relaxed from parallel spins. With the two compared states relaxed and with the full k-points, this state lies 19.8 meV per U below parallel spins. The order that is lowest in the list ends 11.5 meV per U above this one. The list leaves out further states, from +8.0 up.", "This order ends lower than in the list, after a relaxation that strains the crystal by up to 1.8% and shifts atoms by up to 0.11 Å."]}}